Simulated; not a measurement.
{"material": "amorphous W₄₀Ni₂₅P₂₅Si₁₀", "nominal_atomic_percent": {"Ni": 25.0, "P": 25.0, "Si": 10.0, "W": 40.0}, "how_its_cells_were_made": "The learned potential PET-MAD-S 1.6 cooled 6 melts of about 100 atoms (starting temperature 2200 to 2500 K) at 24 to 28 K/ps, with its pressure corrected to DFT's, to 45% of their starting temperature, and then to 300 K in a few ps. VASP, in r²SCAN at one k-point, without spin, then relaxed each glass's atoms and volume at 0 K. So fast a quench leaves more disorder than a real glass has, and the composition may really crystallise or unmix.", "cell": "Number 5 of 6. One cell's values scatter about the glass's.", "atoms_in_the_cell": {"Ni": 24, "P": 24, "Si": 10, "W": 39}, "structure": {"method": "A learned potential's quench, relaxed in r²SCAN by VASP.", "cubic_cell_side_angstrom": 11.017, "positions_angstrom": {"Ni": [[6.97, 3.17, 7.16], [9.4, 5.74, 5.05], [4.5, 3.99, 7.9], [4.06, 0.56, 6.8], [10.87, 10.64, 10.45], [9.05, 4.77, 7.51], [2.01, 0.17, 8.95], [3.56, 3.81, 10.22], [8.05, 2.17, 9.3], [5.88, 1.27, 8.22], [0.64, 10.44, 4.17], [6.26, 1.16, 10.75], [2.66, 5.37, 6.65], [7.49, 5.22, 0.37], [5.5, 8.08, 6.15], [10.28, 7.37, 3.31], [6.65, 10.08, 7.46], [3.07, 6.07, 9.23], [2.56, 6.83, 4.68], [2.17, 4.39, 4.28], [6.12, 8.15, 8.97], [1.55, 10.92, 6.53], [6.0, 7.88, 2.09], [4.53, 7.9, 10.96]], "P": [[6.59, 4.72, 2.32], [5.2, 2.36, 6.04], [6.67, 0.27, 4.25], [9.55, 0.14, 4.4], [5.43, 10.27, 5.71], [0.46, 2.02, 6.16], [1.26, 1.15, 1.32], [8.61, 7.88, 4.81], [10.62, 9.85, 6.46], [7.68, 0.1, 1.16], [0.07, 4.88, 3.92], [3.22, 8.28, 9.21], [1.23, 7.06, 6.6], [8.25, 7.45, 2.22], [10.54, 3.19, 8.32], [6.75, 7.42, 10.98], [4.83, 7.57, 4.04], [9.22, 2.36, 3.32], [10.47, 8.29, 10.05], [2.66, 0.63, 4.8], [4.62, 9.81, 1.13], [1.26, 8.36, 3.75], [7.78, 4.41, 5.59], [7.54, 8.14, 7.25]], "Si": [[3.45, 1.91, 8.62], [5.65, 3.0, 9.66], [9.73, 1.57, 10.67], [3.23, 9.56, 7.41], [2.04, 4.03, 8.42], [7.04, 10.31, 9.8], [7.56, 4.37, 9.18], [4.36, 6.5, 7.43], [8.06, 0.86, 7.36], [3.56, 5.78, 0.59]], "W": [[5.55, 5.63, 9.72], [0.16, 6.05, 8.72], [3.33, 9.35, 4.92], [9.84, 7.56, 6.87], [10.54, 0.75, 8.07], [3.9, 2.51, 3.65], [6.6, 2.78, 4.07], [2.58, 3.52, 1.67], [5.58, 0.78, 2.17], [2.93, 10.97, 2.56], [3.61, 1.29, 0.16], [6.7, 5.92, 7.29], [9.01, 5.09, 2.56], [0.98, 2.02, 3.7], [6.83, 6.16, 4.19], [4.56, 10.42, 9.5], [4.19, 5.4, 2.98], [7.97, 2.6, 1.28], [10.81, 3.37, 1.69], [0.33, 4.48, 6.44], [8.11, 9.66, 3.21], [0.95, 8.85, 8.3], [9.06, 9.65, 8.54], [10.06, 6.48, 0.68], [4.77, 4.69, 5.44], [8.71, 9.08, 0.43], [9.99, 0.42, 1.96], [5.25, 3.24, 1.18], [0.27, 9.07, 1.67], [1.63, 7.45, 10.89], [1.26, 4.85, 10.75], [9.2, 2.36, 5.71], [3.19, 8.04, 2.27], [1.33, 6.02, 2.25], [9.7, 4.14, 10.39], [2.3, 9.9, 0.0], [8.53, 6.77, 9.36], [2.76, 2.78, 6.14], [1.16, 2.26, 10.16]]}}, "density": {"method": "The volume that VASP's r²SCAN gave after the learned potential's quench.", "known_error": "Against 31 measured amorphous metals it was 3% high on average, and its root-mean-square error in a change was 9%.", "g_per_cm3": 11.9}, "resistivity": {"method": "Calculated by the Kubo–Greenwood formula, in r²SCAN without spin, by our plane-wave PAW DFT code, at 500 eV on a shifted 3×3×3 mesh. The formula's delta function is broadened to a half-width of 0.1 eV at 1/e of its height. The conductivity is averaged over the axes. The structure is VASP's relaxed one, with no thermal motion, so the temperature enters only by the Fermi function. Spin–orbit coupling, localisation beyond the cell, and a real sample's impurities, voids and surfaces are left out.", "known_error": "It narrowly missed our bar on 93 measured amorphous metals with under 40% of Mn, Fe and Co. It was about 10% low on average, and the root-mean-square error of the logarithm was 26% (32% among films), against 53% for one constant. By a split made afterwards, the 71 that are based on transition metals give 21% against 28%, with 83% of clearly different pairs in the right order, where our bar is 85%. All ten that measure over 300 µΩ cm came out at 0.4 to 0.7 of that. Only one of the 93 held nitrogen, and none was a boride or phosphide of an early transition metal.", "cautions": ["Some of these results are doubtful; see the notes after them."], "at_300_k_microohm_cm": 246.0, "at_other_broadenings_microohm_cm": {"0.05 eV": 289.0, "0.2 eV": 220.0, "0.4 eV": 200.0}, "notes_on_the_results": {"cautions": ["In this cell, the program found no broadening at which the conductivity is level at 300 K.", "The ten checked alloys that were calculated at over 200 µΩ cm came out at 0.5 to 1.4 of their measured values, and mostly too low."]}}, "density_of_states": {"method": "Our sums over the same levels, in r²SCAN without spin, by our plane-wave PAW DFT code, each broadened by exp(−x²/s²) with s = 0.15 eV, and counting both spins.", "known_error": "It wasn't checked against measurements. A measured Sommerfeld coefficient is larger than the bare one, by the electrons' coupling to vibrations and spins.", "at_the_fermi_level_per_ev_and_atom": 0.47}, "run_times": ["r²SCAN ground state and Kubo–Greenwood sums in our DFT code (97 atoms): 140 s on 16 vCPUs (AMD EPYC)."]}